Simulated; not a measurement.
{"formula": "SrTa2Nb2O6", "space_group": "P4/mmm", "property": "plasma frequency and Fermi velocity", "method": {"name": "r²SCAN", "program": "The DFT code and BoltzTraP2 26.3.1", "known_error": "In our tests on 28 metals, its plasma frequencies missed the measured ones by 13% in the median and were mostly too high, most of all in the magnets Fe and FeSn, at 1.7 and 2.6 times the measured."}, "notes": ["BoltzTraP2 interpolated the bands from 147 irreducible k-points. The sums over the Fermi surface are at 300 K, without spin–orbit coupling. The plasma frequency is Drude's, unscreened. All electrons are taken to have one mean free path λ, which isn't calculated. Correlations that make electrons heavier are left out."], "structure": {"cell": {"a": 4.161, "c": 8.077}, "sites": [["Sr", "1a", 0, 0, 0], ["Ta", "2h", 0.5, 0.5, 0.2514], ["Nb", "2e", 0, 0.5, 0.5], ["O", "1b", 0, 0, 0.5], ["O", "1c", 0.5, 0.5, 0], ["O", "4i", 0, 0.5, 0.2332]], "relaxed_in": "r²SCAN", "starting_structure": "a calculated one, made by putting other elements into a structure from the Materials Project or the Crystallography Open Database and relaxing it with the learned potential PET-OMat"}, "values": {"plasma_frequency_eV": 3.3, "rms_fermi_velocity_1e5_m_per_s": 5.53, "resistivity_times_mean_free_path_1e-16_ohm_m2": 25.7, "lowest_plasma_frequency_eV": 3.06, "highest_plasma_frequency_eV": 3.42, "resistivity_times_mean_free_path_along_best_axis_1e-16_ohm_m2": 25.4, "resistivity_times_mean_free_path_along_worst_axis_1e-16_ohm_m2": 26.3}, "ground_state": {"method": "r²SCAN", "program": "dft", "energy_above_hull_meV_per_atom": 37, "magnetic_order": "none"}, "notes_on_the_results": {"notes": ["The plasma frequency is 3.42 eV in the ab plane and 3.06 along c, with a root mean square of 3.30. On their own k-mesh, these sums have 0.17 states per eV and atom at the Fermi level.", "The resistivity times λ is 25.4 × 10⁻¹⁶ Ω m² in the ab plane and 26.3 along c, with a harmonic mean of 25.7."]}, "run_times": {"this_property": ["r²SCAN single point with band energies, 2 runs (11 atoms, 300 k-points): 11 s (bands at 65 k-points) and 69 s (bands at 320 k-points) on 4 vCPUs (AMD EPYC).", "r²SCAN single point with band energies (11 atoms, 300 k-points, bands at 147 k-points): 9 s on 16 vCPUs (AMD EPYC).", "BoltzTraP2, band interpolation and Boltzmann transport, 2 runs (11 atoms, 5 bands): 4 s (65 irreducible k-points) and 5 s (147 irreducible k-points) on 4 vCPUs (AMD EPYC).", "Together these used 8.3 vCPU-minutes."]}}